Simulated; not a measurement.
{"formula": "Ti2V4In3N3", "space_group": "C2/c", "property": "magnetic ground state among collinear orders", "method": {"name": "r²SCAN", "program": "dft", "known_error": "On metals of V to Ni other than oxides and halides in our tests, it told rightly whether a magnet has a net moment or is an antiferromagnet in 82 of 96, made strong magnets' net moments 14% too large on average, and gave moments to 13 of 22 that have no magnetic order. Its competing phases and elements may have used any of our builds. Put on one zero, their energies agreed within 0.13 meV per atom in nine of ten, but about one magnetic run in fifty ended in another state."}, "notes": ["The moments are spins alone, and a site's is that within a sphere whose radius is about 0.4 of its atom's shortest bond.", "A label such as V1 counts that element's sites, in the structure's order.", "Plain r²SCAN's moments in the antiferromagnetic metals that we tested were about right where the measured ones are large, but 1 to 2 μB too high where those are about 2 μB or less. Plain r²SCAN also gives moments, small or large, to many metals that have no magnetic order."], "caution": "Some of these results are doubtful; see the notes after them.", "values": {"magnetic_order": "antiferromagnetic", "kind_of_order_is_decided_in_this_method": true, "net_moment_μB_per_formula_unit": 0.0, "site_moments_μB": {"V1": [1.2, -1.2], "V2": [1.2, -1.2], "In1": [0.04, -0.04], "In2": [0.04, -0.04]}, "list_of_orders": [{"order": "the ground state's order (spins opposed in all of the V2–V2 pairs at 2.64 Å, all of the V1–V2 pairs at 2.65 Å, all of the V1–V1 pairs at 2.65 Å, all of the V1–V2 pairs at 4.06 Å, all of the V2–V2 pairs at 4.06 Å, all of the V1–V1 pairs at 4.07 Å, none of the V1–V2 pairs at 4.75 Å and none of the V2–V2 pairs at 5.64 Å)", "energy_meV_per_magnetic_atom": -77}, {"order": "spins opposed in all of the V2–V2 pairs at 2.64 Å, all of the V1–V2 pairs at 2.65 Å, all of the V1–V1 pairs at 2.65 Å, all of the V1–V2 pairs at 4.06 Å, all of the V2–V2 pairs at 4.06 Å, all of the V1–V1 pairs at 4.07 Å, all of the V1–V2 pairs at 4.75 Å and all of the V2–V2 pairs at 5.64 Å", "energy_meV_per_magnetic_atom": -69}, {"order": "spins opposed in all of the V2–V2 pairs at 2.64 Å, half of the V1–V2 pairs at 2.65 Å, all of the V1–V1 pairs at 2.65 Å, half of the V1–V2 pairs at 4.06 Å, all of the V2–V2 pairs at 4.06 Å, all of the V1–V1 pairs at 4.07 Å, half of the V1–V2 pairs at 4.75 Å and all of the V2–V2 pairs at 5.64 Å (0.7 to 1.1 μB on V)", "energy_meV_per_magnetic_atom": -29}, {"order": "parallel spins (0.7 μB on V)", "energy_meV_per_magnetic_atom": 0}]}, "structure": {"cell": {"a": 9.199, "b": 5.308, "c": 13.904, "beta": 102.73}, "sites": [["Ti", "8f", 0.058, 0.0847, 0.9199], ["V", "8f", 0.1084, 0.4202, 0.0749], ["V", "8f", 0.2232, 0.415, 0.4251], ["In", "4e", 0, 0.573, 0.25], ["In", "8f", 0.1717, 0.0889, 0.2497], ["N", "4c", 0.25, 0.25, 0], ["N", "8f", 0.0813, 0.2439, 0.5]], "relaxed_in": "r²SCAN", "starting_structure": "a calculated one from the Open Quantum Materials Database"}, "ground_state": {"method": "r²SCAN", "program": "dft", "energy_above_hull_meV_per_atom": 67}, "notes_on_the_results": {"notes": ["By their coarse meshes of k-points, the list's energies can be several meV off.", "Spins are opposed in all of the V1–V2 pairs at 2.68 Å and in all of the V2–V2 pairs at 2.68 Å. The spins form (001) layers 2.0 to 4.7 Å apart, two up and two down. The pairs that N bridges at over 140° are V–N–V at 4.10 Å (177 to 180°), all opposed.", "This is the lowest state found from 53 collinear starts. The list's distances and energies, per V, are from rougher runs with fewer k-points, on the structure relaxed from parallel spins. With the two compared states relaxed and with the full k-points, this state lies 90 meV per V below parallel spins. The list leaves out further states, from −29 up."]}}